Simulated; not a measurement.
{"formula": "Ca4Al6WO16", "space_group": "I-43m", "property": "the elastic constants, and the bulk, shear and Young's moduli", "method": {"name": "small strains, starting from the crystal as relaxed in SCAN", "program": "VASP 6.6.1", "run_in": "SCAN", "as_run": ["VASP strained the relaxed crystal, in SCAN."], "in_general": "The cell is strained slightly along each independent direction, its atoms are relaxed, and the elastic constants are read from the stresses, in the ground state's own method and magnetic order. The moduli are Hill's means for a dense polycrystal at 0 K. They say how a perfect crystal gives at first, and nothing of when it yields or breaks. Our DFT code, VASP or ABINIT gives the forces and stresses, and our own scripts fit the constants to them. Outside our DFT code they also relax the atoms, and they correct VASP's stress for its cutoff."}, "notes": ["VASP strained the relaxed crystal, in SCAN."], "values": {"bulk_modulus_in_GPa": 93, "shear_modulus_in_GPa": 38, "Young's_modulus_in_GPa": 100}, "structure": {"cell": {"a": 9.342}, "sites": [["Ca", "8c", 0.2499, 0.2499, 0.2499], ["Al", "12d", 0.25, 0.5, 0], ["W", "2a", 0, 0, 0], ["O", "8c", 0.1094, 0.1094, 0.1094], ["O", "24g", 0.1546, 0.1546, 0.5415]], "relaxed_in": "SCAN", "starting_structure": "a calculated one from the Materials Project"}, "notes_on_the_results": {"notes": ["Elastic constants in GPa (atoms relaxed under strains of about 1%): C₁₁ = 119, C₁₂ = 79.4, C₄₄ = 58.6.", "A polycrystal, by Hill's mean: bulk modulus 92.6 GPa, shear modulus 38.0 GPa, Young's modulus 100 GPa, Poisson's ratio 0.32."]}, "run_times": {"this_calculation": ["The learned potential PET-OMat, finite-difference Hessian to precondition DFT's relaxation, 3 runs (27 atoms): 8 to 14 s each on 4 vCPUs, summing to 35 s.", "VASP, SCAN relaxation in a fixed cell for the elastic constants, 3 runs (27 atoms, 4×4×4 k-mesh): from 17 min (5 steps) to 39 min (7 steps) on 16 vCPUs, summing to 93 min.", "Together these used 25 vCPU-hours."]}}